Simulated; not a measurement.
{"formula": "CsMg4BiSb2", "space_group": "P4/mmm", "property": "spin–orbit splittings at the band edges", "method": {"name": "r²SCAN with spin–orbit coupling", "program": "dft", "known_error": "In our tests on 11 semiconductors with no atom heavier than tellurium, r²SCAN's split-off energies were typically 5% under the measured ones (in Carrier and Wei, arXiv:cond-mat/0403409), while its gaps are usually too narrow, and its spin splittings have had only one test against measurement (Sakano et al., arXiv:1205.3005)."}, "notes": ["The bands, and so the gap, were made self-consistent with spin–orbit coupling, with no atom moved.", "The crystal has an inversion, which with time reversal keeps every level twofold, so no band's spins are split.", "The remaining notes are on the crystal's structure and ground state.", "Without spin–orbit coupling, the gap in r²SCAN+rVV10 of a compound of Pb, Bi or Po can be far wider than the real one, as it is in PbTe and Bi₂Te₃.", "With spin–orbit coupling a gap in r²SCAN+rVV10 is usually too narrow, so it needn't be nearer the real one than the gap without."], "structure": {"cell": {"a": 4.75, "c": 11.461}, "sites": [["Cs", "1a", 0, 0, 0], ["Mg", "4i", 0, 0.5, 0.337], ["Bi", "1b", 0, 0, 0.5], ["Sb", "2h", 0.5, 0.5, 0.2042]], "relaxed_in": "r²SCAN+rVV10", "starting_structure": "a calculated one from the Alexandria database"}, "values": {"r²SCAN_gap_without_the_coupling_eV": 1.01, "r²SCAN_gap_with_the_coupling_eV": 0.75, "valence_top_at": "Γ", "conduction_bottom_at": "M", "valence_spin_splitting_meV": 0, "valence_spin_splitting_coefficient_α_eV_Å": 0, "conduction_spin_splitting_meV": 0, "conduction_spin_splitting_coefficient_α_eV_Å": 0}, "ground_state": {"method": "r²SCAN+rVV10", "program": "dft", "energy_above_hull_meV_per_atom": 16, "magnetic_order": "none"}, "notes_on_the_results": {"notes": ["Without the coupling, neither edge is a threefold level that lies clear of the other bands, so no split-off energy is given."]}, "run_times": {"this_property": ["r²SCAN single point, 2 runs (8 atoms): 8 s (32 k-points) and 10 s (144 k-points) on 4 vCPUs (Intel Xeon).", "r²SCAN single point with band energies, 4 runs (8 atoms, 32 k-points): from 9 s (bands at 13 k-points) to 27 s (bands at 46 k-points) on 4 vCPUs (Intel Xeon), summing to 57 s.", "r²SCAN+SOC single point with band energies (8 atoms, 32 k-points, with a search for the band edges over many further k-points): 5 s on 16 vCPUs (AMD EPYC).", "Together these used 6.3 vCPU-minutes."]}}